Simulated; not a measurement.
{"formula": "TaRuAu", "space_group": "I4mm", "property": "plasma frequency and Fermi velocity", "method": {"name": "r²SCAN", "program": "The DFT code and BoltzTraP2 26.3.1", "known_error": "In our tests on 28 metals, its plasma frequencies missed the measured ones by 13% in the median and were mostly too high, most of all in the magnets Fe and FeSn, at 1.7 and 2.6 times the measured."}, "notes": ["BoltzTraP2 interpolated the bands from 2326 irreducible k-points. The sums over the Fermi surface are at 300 K, without spin–orbit coupling. The plasma frequency is Drude's, unscreened. All electrons are taken to have one mean free path λ, which isn't calculated. Correlations that make electrons heavier are left out."], "caution": "Some of these results are doubtful; see the notes after them.", "structure": {"cell": {"a": 3.31, "c": 8.94}, "sites": [["Ta", "2a", 0, 0, 0], ["Ru", "2a", 0, 0, 0.3632], ["Au", "2a", 0, 0, 0.6781]], "relaxed_in": "r²SCAN", "starting_structure": "a calculated one from the Alexandria database"}, "values": {"plasma_frequency_eV": 0.99, "rms_fermi_velocity_1e5_m_per_s": 2.6, "resistivity_times_mean_free_path_1e-16_ohm_m2": 152, "lowest_plasma_frequency_eV": 0.94, "highest_plasma_frequency_eV": 1.09, "resistivity_times_mean_free_path_along_best_axis_1e-16_ohm_m2": 143, "resistivity_times_mean_free_path_along_worst_axis_1e-16_ohm_m2": 173}, "ground_state": {"method": "r²SCAN", "program": "dft", "energy_above_hull_meV_per_atom": 68, "magnetic_order": "none"}, "notes_on_the_results": {"notes": ["The plasma frequency is 0.94 eV in the ab plane and 1.09 along c, with a root mean square of 0.99. On their own k-mesh, these sums have 0.091 states per eV and atom at the Fermi level.", "The resistivity times λ is 143 × 10⁻¹⁶ Ω m² in the ab plane and 173 along c, with a harmonic mean of 152.", "In this method it has few carriers, whose number rests on a slight overlap of the bands, so these figures are only rough.", "The remaining notes are on the crystal's structure and ground state.", "The ground state's bands, in r²SCAN, touch or overlap only slightly, and that functional can close a real gap."]}, "run_times": {"this_property": ["r²SCAN single point with band energies, 6 runs (3 atoms, 864 k-points): from 9 s (bands at 153 k-points) to 20 s (bands at 851 k-points) on 4 vCPUs (AMD EPYC), summing to 81 s.", "r²SCAN single point with band energies (3 atoms, 864 k-points, bands at 2,326 k-points): 16 s on 16 vCPUs (AMD EPYC).", "BoltzTraP2, band interpolation and Boltzmann transport, 4 runs (3 atoms, 3 bands): from 4 s (153 irreducible k-points) to 40 s (2,326 irreducible k-points) on 4 vCPUs (AMD EPYC), summing to 57 s.", "Together these used 13 vCPU-minutes."]}}